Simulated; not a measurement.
{"formula": "MgMn(CO3)2", "space_group": "R-3", "property": "surface energy and band edges", "of": {"face": "(0 1 -1 2)", "termination": "half a plane of O, with half a plane of C2O2 at 1.03 Å, half a plane of O at 1.96 Å and MgMn at 2.79 Å beneath it as cut"}, "method": {"name": "r²SCAN+U (U = 1.7 eV on Mn) on a slab, with HSE06 for the band edges that are marked so", "program": "dft", "known_error": "Magnets with a gap are untested, and on ten faces of other crystals ionisation energies were on average 0.8 eV too low in r²SCAN and 0.4 eV off in HSE06, and up to 1.7 and 1.1 too low. No slab in those tests had a U."}, "notes": ["The slab was started in the crystal's magnetic order, and no other was tried at the face.", "The moments are sizes, for each element's outermost atoms, however deep those lie. Each is within a sphere whose radius is about 0.4 of its atom's shortest bond, so a change in that bond at the face changes the value by that alone.", "The cut isn't flat, but goes round some atoms.", "The cut breaks 14.7 Mn–O (2.21 Å) and 7.4 Mg–O (2.09 Å) bonds per nm², for the two new faces together.", "With a U, the d or f electrons at a face may have several states, and no other was sought.", "The slab is bare and stoichiometric. A learned potential (PET-OMat) chose its cut and starting positions, from which r²SCAN+U relaxed it, with its middle held. A reconstruction may have been missed.", "The remaining notes are on the crystal's structure and ground state.", "In our tests on oxides of divalent Mn or Ni, the gap in r²SCAN with a U was mostly too narrow, by up to 1.8 eV.", "r²SCAN+U can choose the wrong magnetic order, or give one to a crystal that really has none."], "caution": "Some of these results are doubtful; see the notes after them.", "values": {"surface_energy_J_per_m2": 0.81, "ionisation_energy_eV": 7.19, "electron_affinity_eV": 2.68, "ionisation_energy_hse06_eV": 7.95, "electron_affinity_hse06_eV": 2.3, "gap_at_face_eV": 4.51, "tensile_surface_stress_averaged_over_directions_N_per_m": 1.0, "outer_atoms_move_out_from_slab_middle_A": {"O": -1.74}, "moment_within_spheres_of_topmost_atoms_μB": {"Mn": 4.25}, "their_moment_within_spheres_in_the_crystal_μB": {"Mn": 4.32}}, "structure": {"cell": {"a": 4.71, "c": 15.28}, "sites": [["Mg", "3a", 0, 0, 0], ["Mn", "3b", 0, 0, 0.5], ["C", "6c", 0, 0, 0.2529], ["O", "18f", 0.0135, 0.2793, 0.7474]], "relaxed_in": "r²SCAN+U (U = 1.7 eV on Mn)", "starting_structure": "a calculated one from the Materials Project", "slab": {"atoms": 100, "thickness_A": 18.0, "surface_cell": {"a": 5.77, "b": 9.42, "gamma": 90.0}}}, "ground_state": {"method": "r²SCAN+U", "program": "dft", "energy_above_hull_meV_per_atom": 0, "magnetic_order": "antiferromagnetic"}, "notes_on_the_results": {"notes": ["Relaxing moves O atoms by up to 2.1 Å, so the values are of a face that has rearranged, and may no longer end as it was cut.", "Another cut of this face gives 0.81 J/m²."]}, "run_times": {"this_property": ["The learned potential PET-OMat, first guess at the structure, which DFT may not use (20 atoms): 7 s on 4 vCPUs (Intel Xeon).", "The learned potential PET-OMat, screening and relaxations of candidate slabs, 4 runs: from 77 s (at most 96 atoms, 1 face) to 8.5 min (at most 200 atoms, 5 faces) on 16 vCPUs (AMD EPYC), summing to 18 min.", "r²SCAN+U relaxation in a fixed cell, 8 runs (spin-polarised, cell with vacuum): from 37 s (80 atoms, 4 k-points, 4 steps) to 4.2 min (120 atoms, 8 k-points, 6 steps) on 16 vCPUs (Intel Xeon), summing to 15 min.", "r²SCAN+U single point, 15 runs (spin-polarised): from 6 s (20 atoms, 81 k-points) to 1.9 min (100 atoms, 12 k-points, cell with vacuum) on 16 vCPUs, summing to 13 min.", "r²SCAN+U single point with band energies, 5 runs (spin-polarised): from 10 s (20 atoms, 48 k-points, bands at 1 k-point) to 6.9 min (100 atoms, 12 k-points, bands at 22 k-points, cell with vacuum) on 16 vCPUs (Intel Xeon), summing to 21 min.", "r²SCAN+U single point with band energies (20 atoms, 30 k-points, bands at 1 k-point, spin-polarised): 15 s on 4 vCPUs (Intel Xeon).", "HSE06 single point with band energies (20 atoms, 30 k-points, bands at 5 k-points, spin-polarised): 39 s on 16 vCPUs (Intel Xeon).", "HSE06 single point, 4 runs (spin-polarised, cell with vacuum): from 2.6 min (80 atoms, 4 k-points) to 6.5 min (80 atoms, 6 k-points) on 16 vCPUs (Intel Xeon), summing to 18 min.", "Together these used 23 vCPU-hours.", "These runs were for 4 cuts of its faces together."]}}